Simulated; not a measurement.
{"formula": "NiSb2O6", "space_group": "P4_2/mnm", "property": "magnetic ground state among collinear orders", "method": {"name": "r²SCAN+U (U = 2.4 eV on Ni)", "program": "dft", "known_error": "On oxides and halides with a U in our tests, it told rightly whether a magnet has a net moment or is an antiferromagnet in 158 of 184, missed measured ordered moments by 0.3 μB on average, and gave an order to 10 of 11 that really have none."}, "notes": ["The moments are spins alone, and a site's is that within a sphere whose radius is about 0.4 of its atom's shortest bond.", "A label such as O2 counts that element's sites, in the structure's order.", "The values with spin–orbit coupling rest on a further run, with no atom moved and the spins started along c. All the others leave it out.", "In our tests on oxides of divalent Mn or Ni, the gap in r²SCAN with a U was mostly too narrow, by up to 1.8 eV."], "caution": "Some of these results are doubtful; see the notes after them.", "structure": {"cell": {"a": 4.661, "c": 9.255}, "sites": [["Ni", "2a", 0, 0, 0], ["Sb", "4e", 0, 0, 0.3323], ["O", "4f", 0.3097, 0.3097, 0], ["O", "8j", 0.302, 0.302, 0.3284]], "relaxed_in": "r²SCAN+U (U = 2.4 eV on Ni)", "starting_structure": "a calculated one from the Materials Project"}, "values": {"magnetic_order": "antiferromagnetic", "kind_of_order_is_decided_in_this_method": true, "net_moment_μB_per_formula_unit": 0.0, "site_moments_μB": {"Ni": [1.71, -1.71], "O2": [0.03, -0.03]}, "with_spin_orbit": {"sizes_of_spin_moments_μB": {"Ni": 1.71}}, "without_it_on_the_same_k_points": {"sizes_of_spin_moments_μB": {"Ni": 1.71}}, "list_of_orders": [{"order": "the ground state's order (spins opposed in half of the Ni–Ni pairs at 4.66 Å and half at 5.68 Å)", "energy_meV_per_magnetic_atom": -5.6}, {"order": "parallel spins", "energy_meV_per_magnetic_atom": 0}, {"order": "spins opposed in none of the Ni–Ni pairs at 4.66 Å and half at 5.68 Å", "energy_meV_per_magnetic_atom": 0.5}, {"order": "spins opposed in all of the Ni–Ni pairs at 4.66 Å and half at 5.68 Å", "energy_meV_per_magnetic_atom": 0.6}]}, "measured": ["The measured magnetic order is antiferromagnetic, k = (1/2, 0, 1/2) (quoted by Greedan et al., Acta Crystallographica Section A, 2017).", "A real order can be non-collinear, or repeat over a longer distance than any of the few arrangements that are calculated."], "ground_state": {"method": "r²SCAN+U", "program": "dft", "energy_above_hull_meV_per_atom": 0}, "notes_on_the_results": {"notes": ["By their coarse meshes of k-points, the list's energies can be several meV off.", "Spins are opposed in half of the Ni–Ni pairs at 4.66 Å and in half at 5.68 Å. The spins form (100) layers 2.3 Å apart, two up and two down.", "This is the lowest state found from six collinear starts. The list's distances and energies, per Ni, are from rougher runs with fewer k-points, on the structure relaxed from parallel spins. With the full k-points, and relaxed only where that promised a gain, this state lies 5.6 meV per Ni below parallel spins. The list leaves out further states, from +1.3 up."]}}